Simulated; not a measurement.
{"formula": "NH4CdBr3", "space_group": "Pnma", "property": "Bader charges", "method": {"name": "r²SCAN+rVV10, with Bader's analysis of the density", "program": "our DFT code", "known_error": "In our tests on over 100 crystals, our DFT code's and VASP's mean charges of an element differed by 0.01 e in the median, and by about 0.3 e at most, in perchlorates, where our DFT code's match a calculation with all the electrons."}, "notes": ["Sites are numbered by element in the order of the structure's list, and are given only where an element's atoms differ by 0.05 e or more.", "A Bader charge is not an oxidation state: in a salt it's usually smaller, and in an alloy it also counts how the atoms share the space.", "Our own script averages the atoms' charges, and gives any maximum of the density on a bond between two like atoms of a non-metal or metalloid to those atoms.", "The remaining notes are on the crystal's structure and ground state.", "The gap in r²SCAN+rVV10 is typically 20 to 30% too narrow, by our tests."], "values": {"mean_charges_e": {"N": -1.14, "H": 0.48, "Cd": 1.09, "Br": -0.62}, "charges_of_unlike_sites_e": {"Br1": -0.66, "Br2": -0.63, "Br3": -0.58}, "mean_basin_volumes_Å3": {"N": 15.0, "H": 3.0, "Cd": 17.1, "Br": 35.8}}, "structure": {"cell": {"a": 9.53, "b": 4.134, "c": 15.418}, "sites": [["N", "4c", 0.0512, 0.25, 0.1743], ["H", "4c", 0.0801, 0.25, 0.1104], ["H", "4c", 0.1381, 0.25, 0.2134], ["H", "8d", -0.011, 0.0517, 0.1868], ["Cd", "4c", 0.3372, 0.25, 0.9443], ["Br", "4c", 0.2198, 0.25, 0.7854], ["Br", "4c", 0.3321, 0.25, 0.5055], ["Br", "4c", 0.475, 0.25, 0.1047]], "relaxed_in": "r²SCAN+rVV10", "starting_structure": "a calculated one from the Materials Project"}, "ground_state": {"method": "r²SCAN+rVV10", "program": "our DFT code", "energy_above_hull_meV_per_atom": 0, "magnetic_order": "none"}, "run_times": {"this_property": ["Our DFT code, r²SCAN+rVV10 single point with Bader charges (36 atoms, 72 k-points): 18 s on 16 vCPUs (AMD EPYC)."]}}